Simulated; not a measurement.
{"formula": "Tb4Si3S12", "space_group": "P2_1/c", "property": "effective masses", "method": {"name": "r²SCAN without spin–orbit coupling or phonons, as the bare bands' conductivity masses, averaged over each edge's carriers at 300 K", "program": "Our DFT code and BoltzTraP2 26.3.1"}, "notes": ["A carrier's mass is the harmonic mean over directions.", "The distance to the next band is the least at one k-point, among the states within 0.1 eV of the edge.", "A density-of-states mass gives the effective density of states at 300 K, and can lie under the conductivity mass where a band isn't parabolic.", "Real 4f levels, which are left out, can lie within the gap, and then take the place of a band edge.", "Spin–orbit coupling splits a degenerate valence top, and can make the holes' density-of-states mass lighter.", "Coordinates of k are in the reciprocal axes of the conventional cell.", "The remaining notes are on the crystal's structure and ground state.", "Tb is calculated as trivalent, with its 4f electrons held in the core, so their moment and levels are left out. Its PAW file is pslibrary's, regenerated with an added f projector that was set by agreement with VASP.", "The gap in r²SCAN is usually too narrow, but the 4f levels that are left out, above all Pr's and Tb's, can really lie inside a wide gap, and make the real one narrower still."], "caution": "Some of these results are doubtful; see the notes after them.", "values": {"electron_mass_mₑ": 2.8, "electron_masses_by_direction_mₑ": {"along b": 1.9, "at 4° from the normal to the bc plane": 3.1, "at 4° from c": 4.4}, "electron_density_of_states_mass_mₑ": 2.2, "effective_density_of_conduction_states_at_300_K_per_cm3": 8.3e+19, "conduction_bottom_at": "Γ", "distance_to_the_next_conduction_band_eV": 0.0, "hole_mass_mₑ": 3.3, "hole_masses_by_direction_mₑ": {"along b": 1.7, "along a": 3.8, "normal to the ab plane": 24}, "hole_density_of_states_mass_mₑ": 4.3, "effective_density_of_valence_states_at_300_K_per_cm3": 2.2e+20, "valence_top_at": "zone-boundary point k = (0, 0.5, 0)", "distance_to_the_next_valence_band_eV": 0.0}, "structure": {"cell": {"a": 9.905, "b": 11.053, "c": 17.205, "beta": 110.94}, "sites": [["Tb", "4e", 0.0158, 0.0176, 0.1254], ["Tb", "4e", 0.1036, 0.6253, 0.1329], ["Tb", "4e", 0.3156, 0.6507, 0.9408], ["Tb", "4e", 0.4691, 0.2382, 0.2898], ["Si", "4e", 0.0249, 0.2152, 0.7334], ["Si", "4e", 0.2577, 0.6187, 0.56], ["Si", "4e", 0.3983, 0.0511, 0.6181], ["S", "4e", 0.0661, 0.5431, 0.8132], ["S", "4e", 0.0974, 0.741, 0.4867], ["S", "4e", 0.1071, 0.2117, 0.8639], ["S", "4e", 0.1574, 0.6651, 0.3129], ["S", "4e", 0.1871, 0.2215, 0.1913], ["S", "4e", 0.1838, 0.056, 0.0269], ["S", "4e", 0.1921, 0.0243, 0.5251], ["S", "4e", 0.2644, 0.6524, 0.6835], ["S", "4e", 0.3814, 0.5239, 0.2289], ["S", "4e", 0.4471, 0.0641, 0.4064], ["S", "4e", 0.4587, 0.6563, 0.5528], ["S", "4e", 0.4778, 0.2276, 0.6278]], "relaxed_in": "r²SCAN", "starting_structure": "a measured one from the Crystallography Open Database"}, "ground_state": {"method": "r²SCAN", "program": "our DFT code", "energy_above_hull_meV_per_atom": 0, "magnetic_order_without_4f_moments": "none"}, "notes_on_the_results": {"notes": ["Two bands meet at the valence top, to within 5 meV.", "The remaining notes are on the crystal's structure and ground state.", "Learned potentials relaxed some other structures of this formula and put them higher, and DFT didn't calculate them, so one may still be lower."], "on_the_method": {"known_error": "We have no test on bands as narrow as its holes', whose masses depend strongly on the functional, and whose real carriers often hop as small polarons."}}, "run_times": {"this_property": ["Our DFT code, r²SCAN single point with band energies, 5 runs (76 atoms, 6 k-points): from 52 s (bands at 14 k-points) to 8.0 min (bands at 320 k-points) on 16 vCPUs, summing to 21 min.", "BoltzTraP2, band interpolation and Boltzmann transport (76 atoms, 17 bands, 213 irreducible k-points): 3 s on 4 vCPUs (AMD EPYC).", "Together these used 5.5 vCPU-hours."]}}